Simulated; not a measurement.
{"formula": "C8H8Cl2CoN4S2", "space_group": "C2/c", "property": "Bader charges", "method": {"name": "r²SCAN+rVV10, with Bader's analysis of the density", "program": "our DFT code", "known_error": "In our tests on over 100 crystals, our DFT code's and VASP's mean charges of an element differed by 0.01 e in the median, and by about 0.3 e at most, in perchlorates, where our DFT code's match a calculation with all the electrons."}, "notes": ["Sites are numbered by element in the order of the structure's list, and are given only where an element's atoms differ by 0.05 e or more.", "A Bader charge is not an oxidation state: in a salt it's usually smaller, and in an alloy it also counts how the atoms share the space.", "Our own script averages the atoms' charges, and gives any maximum of the density on a bond between two like atoms of a non-metal or metalloid to those atoms.", "The remaining notes are on the crystal's structure and ground state.", "Without a U, the gap in r²SCAN+rVV10 of a compound with moments on an open d shell can be several times too narrow.", "r²SCAN+rVV10 can choose the wrong magnetic order, or give one to a crystal that really has none."], "caution": "The crystal's structure or ground state is in some doubt; see the notes after the results.", "structure": {"cell": {"a": 12.446, "b": 8.075, "c": 13.728, "beta": 115.48}, "sites": [["Co", "4e", 0, 0.1344, 0.25], ["C", "8f", 0.0426, 0.2339, 0.9613], ["C", "8f", 0.0556, 0.3327, 0.5908], ["C", "8f", 0.0648, 0.1816, 0.0647], ["C", "8f", 0.095, 0.334, 0.4355], ["N", "8f", -0.0027, 0.2273, 0.1136], ["N", "8f", 0.1196, 0.3817, 0.5387], ["H", "8f", 0.0861, 0.3758, 0.6732], ["H", "8f", 0.0971, 0.1944, 0.9219], ["H", "8f", 0.1377, 0.0984, 0.11], ["H", "8f", 0.1962, 0.4496, 0.5814], ["S", "8f", 0.1716, 0.3998, 0.3685], ["Cl", "8f", 0.156, 0.0522, 0.7927]], "relaxed_in": "r²SCAN+rVV10", "starting_structure": "a measured one from the Crystallography Open Database"}, "values": {"mean_charges_e": {"Co": 1.23, "C": 0.43, "N": -1.33, "H": 0.24, "S": 0.04, "Cl": -0.69}, "charges_of_unlike_sites_e": {"C1": 0.04, "C2": 0.49, "C3": 0.54, "C4": 0.66, "H1": 0.16, "H2": 0.16, "H3": 0.14, "H4": 0.52}, "mean_basin_volumes_Å3": {"Co": 11.2, "C": 9.5, "N": 12.7, "H": 5.1, "S": 32.0, "Cl": 33.0}}, "ground_state": {"method": "r²SCAN+rVV10", "program": "our DFT code", "energy_above_hull_meV_per_atom": 255, "magnetic_order": "ferromagnetic", "kind_of_order_is_decided_in_this_method": false}, "notes_on_the_results": {"notes": ["The remaining notes are on the crystal's structure and ground state.", "The magnetic order is undecided, since the lowest states are too close to rank with confidence. The spins lie 7.2 Å or more apart and hardly couple, so they would be paramagnetic at all but the lowest temperatures.", "The gap depends on the order: in r²SCAN+rVV10 and on the same k-points, another state, with opposed spins and no net moment, has a gap that is 0.12 eV wider."]}, "run_times": {"this_property": ["Our DFT code, r²SCAN+rVV10 single point with Bader charges (50 atoms, 72 k-points, spin-polarised): 2.1 min on 16 vCPUs (Intel Xeon)."]}}